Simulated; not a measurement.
{"formula": "NiP2TeO8", "space_group": "P-1", "property": "effective masses", "method": {"name": "r²SCAN+U without spin–orbit coupling or phonons, as the bare bands' conductivity masses, averaged over each edge's carriers at 300 K", "program": "The DFT code and BoltzTraP2 26.3.1"}, "notes": ["A carrier's mass is the harmonic mean over directions.", "The distance to the next band is the least at one k-point, among the states within 0.1 eV of the edge.", "The moments are held in their order, which a real crystal may have lost at 300 K. Another order, even of nearly the same energy, can halve or double a heavy mass.", "Values are capped at 50 mₑ. A heavier mass is only rough, and the interpolation's noise can make it far too light.", "These masses can depend strongly on the U, and with the same U two codes differed by a quarter in one of our tests. Real carriers in such a crystal may hop as small polarons, which are left out.", "Coordinates of k are in the reciprocal axes of the conventional cell.", "The remaining notes are on the crystal's structure and ground state.", "In our tests on oxides of divalent Mn or Ni, the gap in r²SCAN with a U was mostly too narrow, by up to 1.8 eV.", "r²SCAN+U can choose the wrong magnetic order, or give one to a crystal that really has none."], "caution": "Some of these results are doubtful; see the notes after them.", "structure": {"cell": {"a": 4.858, "b": 6.917, "c": 9.61, "alpha": 88.36, "beta": 84.18, "gamma": 87.67}, "sites": [["Ni", "2i", 0.0946, 0.1938, 0.2727], ["P", "2i", 0.1276, 0.7611, 0.4025], ["P", "2i", 0.3448, 0.7249, 0.9099], ["Te", "2i", 0.4041, 0.2754, 0.8026], ["O", "2i", 0.1425, 0.7654, 0.5569], ["O", "2i", 0.168, 0.2754, 0.6305], ["O", "2i", 0.185, 0.8904, 0.8455], ["O", "2i", 0.2612, 0.9359, 0.3193], ["O", "2i", 0.246, 0.5386, 0.8391], ["O", "2i", 0.2685, 0.6991, 0.0704], ["O", "2i", 0.3332, 0.5948, 0.3348], ["O", "2i", 0.3436, 0.2594, 0.1106]], "relaxed_in": "r²SCAN+U (U = 2.4 eV on Ni)", "starting_structure": "a calculated one from the Alexandria database"}, "values": {"electron_mass_mₑ": 13, "electron_masses_by_direction_mₑ": {"along [1−10]": 4.8, "at 20° from [110]": "over 50", "normal to the ab plane": "over 50"}, "electron_density_of_states_mass_mₑ": 16, "effective_density_of_conduction_states_at_300_K_per_cm3": 1.6e+21, "conduction_bottom_at": "near k = (0.38, −0.16, 0.09)", "distance_to_the_next_conduction_band_of_its_spin_eV": 0.2, "hole_mass_mₑ": 3.1, "hole_masses_by_direction_mₑ": {"at 22° from [111]": 2.2, "at 26° from [1−10]": 2.8, "at 13° from [10−1]": 6.2}, "hole_density_of_states_mass_mₑ": 3.0, "effective_density_of_valence_states_at_300_K_per_cm3": 1.3e+20, "valence_top_at": "zone-boundary point k = (0.5, 0.5, 0.5)", "distance_to_the_next_valence_band_of_its_spin_eV": 0.06}, "ground_state": {"method": "r²SCAN+U", "program": "dft", "energy_above_hull_meV_per_atom": 57, "magnetic_order": "antiferromagnetic", "kind_of_order_is_decided_in_this_method": false}, "notes_on_the_results": {"notes": ["Electrons, whose edge lies at a point near k = (0.38, −0.16, 0.09): 4.78 mₑ along [1−10], 76 at 20° from [110] and 740 normal to the ab plane, with a harmonic mean of 13.4. Their density-of-states mass, with all bands and valleys, is 15.8 mₑ. At the edge's own wavevector, the next band of its spin lies 0.37 eV higher. Among the states within 0.1 eV of the edge, that vertical distance falls to about 0.20 eV.", "The remaining notes are on the crystal's structure and ground state.", "The magnetic order is undecided, since the lowest states are too close to rank with confidence."], "on_the_method": {"known_error": "We have no test on magnets or on bands as narrow as its electrons' and holes', whose masses depend strongly on the functional and the U, and whose real carriers often hop as small polarons."}}, "run_times": {"this_property": ["r²SCAN+U single point with band energies, 6 runs (24 atoms, 120 k-points, spin-polarised): from 58 s (bands at 1 k-point) to 2.9 min (bands at 320 k-points) on 16 vCPUs (AMD EPYC), summing to 12 min.", "BoltzTraP2, band interpolation and Boltzmann transport (24 atoms, 14 bands, 445 irreducible k-points): 8 s on 4 vCPUs (AMD EPYC).", "Together these used 3.1 vCPU-hours."]}}